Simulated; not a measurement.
{"material": "Fm-3m NbN(100) on P2₁/m MoTe₂(001)", "family": "joints between two conductors", "design": {"substrate": "MoTe2 P2_1/m", "film": "NbN", "fit": 1}, "method": "One abrupt interface between two stoichiometric slabs in vacuum, at 0 K, with the film strained to the substrate. Indices are on the axes of each space group's standard setting. Each crystal was relaxed beforehand in r²SCAN+rVV10 in VASP. The learned potential PET-MAD ranked its faces and endings, and with D3 chose the arrangement, and but for magnetic metals and some other magnets set the film's thinning and inner displacements and each slab's far face, which DFT holds as they are. r²SCAN+rVV10 in our DFT code (PAW, 480 eV, dipole correction) relaxed up to 6 Å on each side of the interface, and the same atoms of each slab alone, for up to three pairs of endings. The values are those of the pair with the highest work of separation less the cost of its two cuts, which is the potential's less what the bare slabs gain in DFT.", "check_against_measurements": {"summary": "The works were compared with published values for 30 pairs. The 6 pairs of solid elements, whose values rest on estimated surface energies, were 0.27 J/m² off (root mean square), but the 24 of a metal on a carbide, nitride or boride, mostly measured as liquid drops and then raised by 28% (the median by which the solid metals' calculated surface energies exceed their liquids' measured surface tensions), were 1.3 J/m² too high on average, and their differences hardly beat predicting none (1.15 against 1.26 J/m²). The work functions of 41 faces, nearly all of elements, were 0.31 eV off, and 0.11 eV too low on average. Works between other compounds, and the distance, are unchecked. About a fifth of the library was added after this comparison: most of its magnets, ordered alloys and semimetals, every crystal of over 24 atoms, and those with Pr, Nd or a noble gas.", "properties": {"work of separation": {"bar": "missed, with an error in a change of 1.18 J/m², against a bar of 0.45 and 1.44 for predicting no change", "least_change_taken_as_resolved": "1.45 J/m²"}, "contact potential": {"bar": "missed, with an error in a change of 0.41 eV, against a bar of 0.30 and 0.82 for predicting no change", "least_change_taken_as_resolved": "0.45 eV"}}}, "warnings": ["Nothing tests how far the two crystals would react in time, or whether this interface could be grown. Other faces, endings or oxygen contents can give very different values."], "caution": "Some of these results are doubtful; see the notes after them.", "substrate": {"formula": "MoTe2", "space_group": "P2_1/m", "lattice_lengths_A": [6.331, 3.497, 14.167], "face": "(001)", "cells_in_the_ending": 1, "outer_planes_before_relaxing": "Te, Te at 0.6 Å, Mo₂ at 2.1 Å", "on_the_relaxed_bare_face": "each element's outermost atom lies at a depth of 0.0 Å for Te and 1.9 Å for Mo", "bare_work_function_eV": 4.77}, "film": {"formula": "NbN", "space_group": "Fm-3m", "lattice_lengths_A": [4.404, 4.404, 4.404], "face": "(100)", "cells_in_the_ending": 1, "outer_planes_before_relaxing": "NbN, NbN at 2.2 Å", "on_the_relaxed_bare_face": "each element's outermost atom lies at a depth of 0.0 Å for N and 0.3 Å for Nb", "note": "The lattice lengths are the unstrained crystal's, and the bare levels the strained film's.", "bare_work_function_eV": 3.18}, "fit": "9 cells of NbN(100) on 4 of MoTe₂(001), with [01-3] along [010], in 88.6 Å² and 156 atoms; the film is strained by +3.6% and −2.0% in the plane and +0.0% along its normal", "values": {"work_of_separation_J_per_m2": 1.11, "shortest_distance_across_A": 2.84, "contact_potential_eV": -1.58}, "standard_errors": {"work_of_separation_J_per_m2": 0.01, "contact_potential_eV": 0.02, "shortest_distance_across_A": 0.02}, "definitions": {"work_of_separation_J_per_m2": "The energy to part the interface into two relaxed slabs, with the film still strained.", "shortest_distance_across_A": "The shortest distance between an atom of the substrate and one of the film.", "contact_potential_eV": "The film's work function less the substrate's, on the bare faces that join.", "standard_errors": "Rough allowances for tied endings, a field in a slab, charge in r²SCAN's bands or a semimetal's gap on the k-mesh. They aren't statistical, and leave out the method's own error."}, "search": ["the learned potential PET-MAD, with D3's dispersion, relaxed 32 placings of 2 pairs of endings, and has a work of separation of 1.07 J/m² for this one", "MoTe₂ ends, before relaxing and in one cell of its face, in Te, Te at 0.6 Å, Mo₂ at 2.1 Å", "NbN ends, before relaxing and in one cell of its face, in NbN, NbN at 2.2 Å"], "other_endings": ["in the same DFT with MoTe₂ ending in another arrangement of the same planes, which ranks 0.02 J/m² behind: contact potential −1.55 eV and work of separation 1.09 J/m², with a bare work function of 4.73 eV for MoTe₂ and Nb–Te nearest across (its joined cell's furthest atom, of Nb, moved 0.59 Å)", "another pair of endings ties with the first, in this ranking or in the potential's alone, so its values could have come first"], "bonding": "shortest distance across 2.84 Å (Nb–Te, the film's atom first); contacts within 1.17 times their covalent radii and 0.7 Å of both atoms' shortest: Nb–Te 10.2 per nm² at 2.84–3.37 Å", "structure": {"cell_A": [[-6.995, 0.0, 0.0], [-3.497, -12.662, 0.0], [0.0, 0.0, 38.4]], "symbols": "Te Te Mo Mo Te Te Te Te Mo Mo Te Te Te Te Mo Mo Te Te Te Te Mo Mo Te Te Te Te Mo Mo Te Te Te Te Mo Mo Te Te Te Te Mo Mo Te Te Te Te Mo Mo Te Te Nb N Nb N Nb N Nb N Nb N Nb N Nb N Nb N Nb N Nb N Nb N Nb N Nb N Nb N Nb N Nb N Nb N Nb N Nb N Nb N Nb N Nb N Nb N Nb N Nb N Nb N Nb N Nb N Nb N Nb N Nb N Nb N Nb N Nb N Nb N Nb N Nb N Nb N Nb N Nb N Nb N Nb N Nb N Nb N Nb N Nb N Nb N Nb N Nb N Nb N Nb N Nb N Nb N Nb N", "substrate_atoms": 48, "positions_from_the_learned_potential_A": [[-6.12, -1.29, 6.78], [-4.37, -4.43, 7.35], [-4.37, -1.95, 8.73], [-6.12, -6.0, 8.93], [-6.12, -3.53, 10.28], [-4.37, -0.33, 10.88], [-4.36, -2.92, 13.78], [-9.63, -12.43, 14.27], [-6.09, -2.22, 15.72], [-4.23, -4.54, 15.9], [-4.41, -0.7, 17.32], [-6.1, -3.93, 17.75], [-2.62, -1.29, 6.78], [-7.87, -4.43, 7.35], [-0.87, -1.95, 8.73], [-2.62, -6.0, 8.93], [-2.62, -3.53, 10.28], [-0.87, -0.33, 10.88], [-0.87, -2.88, 13.79], [-6.12, -12.36, 14.36], [-2.63, -2.17, 15.72], [-7.97, -4.53, 15.89], [-0.82, -0.63, 17.27], [-2.56, -3.75, 17.86], [-6.12, -7.62, 6.78], [-4.37, -10.76, 7.35], [-4.37, -8.29, 8.73], [-6.12, -12.33, 8.93], [-6.12, -9.86, 10.28], [-4.37, -6.66, 10.88], [-4.39, -9.17, 13.83], [-6.12, -6.05, 14.4], [-6.21, -8.54, 15.75], [-4.26, -10.87, 15.87], [-4.36, -7.04, 17.25], [-6.14, -10.33, 17.74], [-2.62, -7.62, 6.78], [-7.87, -10.76, 7.35], [-7.87, -8.29, 8.73], [-9.62, -12.33, 8.93], [-9.62, -9.86, 10.28], [-7.87, -6.66, 10.88], [-7.85, -9.24, 13.74], [-2.59, -6.06, 14.27], [-2.54, -8.5, 15.7], [-7.99, -10.9, 15.86], [-7.89, -6.97, 17.36], [-9.6, -10.1, 17.82], [-5.89, -6.42, 31.35], [-3.75, -5.72, 31.62], [-3.74, -5.7, 29.43], [-5.87, -6.41, 29.25], [-5.89, -6.42, 27.09], [-3.76, -5.72, 27.09], [-3.47, -5.49, 24.97], [-5.68, -6.12, 24.88], [-5.72, -6.16, 22.59], [-3.64, -5.56, 22.78], [-3.65, -5.5, 20.68], [-5.76, -6.19, 20.42], [-7.45, -9.23, 31.35], [-5.31, -8.53, 31.62], [-5.29, -8.52, 29.43], [-7.43, -9.22, 29.25], [-7.45, -9.23, 27.09], [-5.31, -8.53, 27.09], [-5.1, -8.24, 25.0], [-7.21, -8.91, 24.89], [-7.39, -9.15, 22.64], [-5.15, -8.33, 22.72], [-4.99, -8.14, 20.63], [-7.2, -8.94, 20.49], [-3.17, -7.83, 31.35], [-8.03, -7.12, 31.62], [-8.01, -7.11, 29.43], [-3.15, -7.81, 29.25], [-3.17, -7.83, 27.09], [-8.03, -7.12, 27.09], [-7.86, -6.82, 24.96], [-2.96, -7.63, 24.86], [-2.95, -7.63, 22.58], [-7.78, -7.0, 22.72], [-7.95, -6.95, 20.56], [-2.97, -7.6, 20.4], [-9.0, -12.05, 31.35], [-6.86, -11.34, 31.62], [-6.85, -11.33, 29.43], [-8.98, -12.03, 29.25], [-9.0, -12.05, 27.09], [-6.86, -11.34, 27.09], [-6.62, -11.03, 24.97], [-8.78, -11.85, 24.88], [-8.75, -11.78, 22.59], [-6.71, -11.24, 22.77], [-6.66, -11.0, 20.61], [-8.84, -11.86, 20.46], [-4.73, -10.64, 31.35], [-9.58, -9.94, 31.62], [-9.57, -9.92, 29.43], [-4.71, -10.63, 29.25], [-4.73, -10.64, 27.09], [-9.58, -9.94, 27.09], [-9.29, -9.71, 24.98], [-4.47, -10.3, 24.92], [-4.68, -10.52, 22.7], [-9.55, -9.76, 22.79], [-9.34, -9.77, 20.62], [-4.52, -10.4, 20.61], [-7.06, -2.2, 31.35], [-4.92, -1.5, 31.62], [-4.9, -1.48, 29.43], [-7.04, -2.19, 29.25], [-7.06, -2.2, 27.09], [-4.92, -1.5, 27.09], [-4.67, -1.3, 24.99], [-6.82, -1.86, 24.89], [-7.03, -2.01, 22.64], [-4.76, -1.31, 22.71], [-4.56, -1.18, 20.56], [-6.83, -2.0, 20.49], [-2.78, -0.79, 31.35], [-0.64, -0.09, 31.62], [-0.63, -0.08, 29.43], [-2.77, -0.78, 29.25], [-2.78, -0.79, 27.09], [-0.65, -0.09, 27.09], [-3.98, -12.43, 24.97], [-2.59, -0.5, 24.85], [-2.54, -0.64, 22.56], [-3.89, -12.52, 22.72], [-0.57, -0.03, 20.57], [-2.58, -0.52, 20.34], [-1.62, -5.01, 31.35], [-6.47, -4.31, 31.62], [-6.46, -4.3, 29.43], [-1.6, -5.0, 29.25], [-1.62, -5.01, 27.09], [-6.48, -4.31, 27.09], [-6.24, -3.97, 24.98], [-1.36, -4.68, 24.95], [-1.54, -4.96, 22.75], [-6.47, -4.12, 22.78], [-6.18, -4.08, 20.62], [-1.46, -4.82, 20.64], [-4.34, -3.61, 31.35], [-2.2, -2.9, 31.62], [-2.18, -2.89, 29.43], [-4.32, -3.59, 29.25], [-4.34, -3.61, 27.09], [-2.2, -2.9, 27.09], [-1.96, -2.59, 24.97], [-4.06, -3.4, 24.9], [-4.33, -3.49, 22.67], [-2.15, -2.82, 22.75], [-2.02, -2.65, 20.64], [-4.13, -3.35, 20.54]], "relaxed_positions_A": [[-6.12, -1.29, 6.78], [-4.37, -4.43, 7.35], [-4.37, -1.95, 8.73], [-6.12, -6.0, 8.93], [-6.12, -3.53, 10.28], [-4.37, -0.33, 10.88], [-4.33, -3.07, 13.97], [-9.62, -12.61, 14.4], [-6.15, -2.41, 15.85], [-4.15, -4.71, 16.09], [-4.39, -0.85, 17.45], [-6.09, -4.11, 17.85], [-2.62, -1.29, 6.78], [-7.87, -4.43, 7.35], [-0.87, -1.95, 8.73], [-2.62, -6.0, 8.93], [-2.62, -3.53, 10.28], [-0.87, -0.33, 10.88], [-0.9, -3.06, 13.92], [-6.1, -12.53, 14.54], [-2.6, -2.36, 15.92], [-8.0, -4.71, 16.05], [-0.77, -0.77, 17.44], [-2.52, -3.96, 18.06], [-6.12, -7.62, 6.78], [-4.37, -10.76, 7.35], [-4.37, -8.29, 8.73], [-6.12, -12.33, 8.93], [-6.12, -9.86, 10.28], [-4.37, -6.66, 10.88], [-4.37, -9.37, 13.93], [-6.09, -6.2, 14.57], [-6.15, -8.72, 15.88], [-4.18, -11.04, 16.03], [-4.36, -7.23, 17.47], [-6.13, -10.52, 17.82], [-2.62, -7.62, 6.78], [-7.87, -10.76, 7.35], [-7.87, -8.29, 8.73], [-9.62, -12.33, 8.93], [-9.62, -9.86, 10.28], [-7.87, -6.66, 10.88], [-7.86, -9.38, 13.89], [-2.61, -6.25, 14.42], [-2.59, -8.7, 15.85], [-8.02, -11.05, 16.0], [-7.86, -7.14, 17.47], [-9.56, -10.26, 17.97], [-5.85, -6.42, 31.49], [-3.71, -5.72, 31.76], [-3.69, -5.7, 29.57], [-5.83, -6.41, 29.39], [-5.85, -6.42, 27.23], [-3.71, -5.72, 27.23], [-3.36, -5.46, 25.16], [-5.51, -6.21, 24.99], [-5.43, -6.31, 22.72], [-3.35, -5.55, 22.94], [-3.52, -5.41, 20.79], [-5.62, -6.16, 20.57], [-7.4, -9.24, 31.49], [-5.26, -8.53, 31.76], [-5.25, -8.52, 29.57], [-7.38, -9.22, 29.39], [-7.4, -9.23, 27.23], [-5.27, -8.53, 27.23], [-4.91, -8.31, 25.14], [-7.07, -9.03, 24.96], [-7.25, -9.14, 22.73], [-5.08, -8.42, 22.88], [-4.78, -8.15, 20.69], [-7.02, -8.95, 20.51], [-3.13, -7.83, 31.49], [-7.98, -7.13, 31.76], [-7.97, -7.11, 29.57], [-3.11, -7.82, 29.39], [-3.13, -7.83, 27.23], [-7.99, -7.12, 27.23], [-7.62, -6.9, 25.15], [-2.8, -7.62, 24.98], [-2.9, -7.68, 22.74], [-7.69, -6.93, 22.82], [-7.78, -7.08, 20.66], [-2.78, -7.56, 20.52], [-8.96, -12.05, 31.49], [-6.82, -11.35, 31.76], [-6.8, -11.33, 29.57], [-8.94, -12.04, 29.39], [-8.96, -12.05, 27.23], [-6.82, -11.34, 27.23], [-6.45, -11.11, 25.17], [-8.61, -11.85, 25.0], [-8.62, -11.77, 22.75], [-6.58, -11.25, 22.92], [-6.51, -10.95, 20.69], [-8.69, -11.91, 20.63], [-4.68, -10.64, 31.49], [-9.54, -9.94, 31.76], [-9.52, -9.93, 29.57], [-4.66, -10.63, 29.39], [-4.68, -10.64, 27.23], [-9.54, -9.94, 27.23], [-9.18, -9.74, 25.14], [-4.34, -10.43, 24.99], [-4.6, -10.45, 22.75], [-9.41, -9.78, 22.94], [-9.22, -9.78, 20.75], [-4.35, -10.46, 20.67], [-7.01, -2.2, 31.49], [-4.87, -1.5, 31.76], [-4.86, -1.48, 29.57], [-7.0, -2.19, 29.39], [-7.01, -2.2, 27.23], [-4.88, -1.5, 27.23], [-4.5, -1.26, 25.15], [-6.68, -1.98, 24.99], [-6.86, -2.06, 22.76], [-4.63, -1.32, 22.81], [-4.38, -1.22, 20.67], [-6.67, -2.0, 20.53], [-2.74, -0.79, 31.49], [-0.6, -0.09, 31.76], [-0.59, -0.08, 29.57], [-2.72, -0.78, 29.39], [-2.74, -0.79, 27.23], [-0.6, -0.09, 27.23], [-3.73, -12.51, 25.15], [-2.4, -0.57, 24.96], [-2.4, -0.72, 22.72], [-3.77, -12.51, 22.83], [-0.44, -0.12, 20.66], [-2.45, -0.52, 20.48], [-1.57, -5.02, 31.49], [-6.43, -4.31, 31.76], [-6.41, -4.3, 29.57], [-1.56, -5.0, 29.39], [-1.57, -5.01, 27.23], [-6.43, -4.31, 27.23], [-6.06, -4.07, 25.18], [-1.23, -4.8, 25.05], [-1.3, -4.79, 22.83], [-6.24, -4.22, 22.94], [-6.16, -4.02, 20.74], [-1.28, -4.86, 20.75], [-4.29, -3.61, 31.49], [-2.15, -2.9, 31.76], [-2.14, -2.89, 29.57], [-4.28, -3.6, 29.39], [-4.29, -3.61, 27.23], [-2.16, -2.9, 27.23], [-1.82, -2.67, 25.14], [-3.97, -3.38, 24.99], [-4.2, -3.53, 22.75], [-2.02, -2.8, 22.93], [-1.86, -2.7, 20.76], [-4.01, -3.33, 20.6]], "largest_force_eV_per_A": 0.073}, "notes_on_the_results": {"warnings": ["MoTe₂ has few states at its Fermi level, which its faces, strain or doping can therefore move, and it's calculated without spin–orbit coupling."]}, "run_times": ["structure search with the learned potential PET-MAD and D3 (156 atoms): 217 s on 16 vCPUs (Intel Xeon).", "r²SCAN+rVV10 relaxation of a slab in our DFT code, 6 runs (48 to 156 atoms): 135 to 2,078 s each on 16 vCPUs (AMD EPYC, Intel Xeon).", "r²SCAN+rVV10 single point of a slab in our DFT code, 2 runs (156 atoms): 401 to 499 s each on 60 vCPUs (Intel Xeon).", "r²SCAN+rVV10 single point of a slab in our DFT code, 3 runs (48 to 108 atoms): 80 to 175 s each on 16 vCPUs (AMD EPYC)."]}